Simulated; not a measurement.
{"step": "cyclo[C(CH2CH3)(SiCl)CHCHCHCH]* → cyclo[C(CH2CH3)(Si)CHCHCHCH]* + Cl*", "face": "δ-Ni₂Si(100)", "about": "Part of a network of reactions for the thermal atomic layer deposition of Ni2Si on itself. The slab was cut from the crystal at rev-vdW-DF2's lattice (a = 5.016, b = 3.715, c = 7.040 Å), and is 6.9 Å thick, with its lowest 44% of atoms held and Ni outermost. In rev-vdW-DF2 it had the lowest surface energy, by only 1 to 3%, of 57 endings of 9 low-index faces that aren't polar, each in its smallest cell, at chemical potentials midway between those of the film's equilibria with its two neighbouring solids. In rev-vdW-DF2's tests of this slab with Cl, CO and an adatom, a finer k-mesh than the energies' moved an energy of adsorption by up to 0.007 eV (0.5%), a wider cell (where the site was the same) by 0.009 eV (0.7%), and more held layers by 0.07 eV (5.0%), where the percentages are of those energies' mean size. The film is taken to be this form of the crystal, though it may grow in another, or be amorphous.", "method": "Plane-wave PAW DFT in our DFT code. rev-vdW-DF2 made the structures and vibrations, from starts that learned potentials proposed, and r²SCAN+rVV10, optB88-vdW and RPBE are single points on those structures. optB88-vdW is close kin to rev-vdW-DF2, so their agreement shows little, and RPBE has no dispersion, so it binds large fragments too weakly. A star marks what is adsorbed. Each fragment is alone in its cell on a clean face, where a film that grows is crowded and rough. Energies are electronic, with no zero-point energy unless they say so. The slab is Ni48Si24, with its lowest 32 atoms held, in a cell of 1.05 nm² by 25 Å, with a dipole correction. Its k-mesh is 2×2 shifted for structures and 3×3 for energies, which are extrapolated from a Gaussian smearing of 0.2 eV. Each energy had a search for lower electronic states. rev-vdW-DF2's also tested for a magnet, and the other methods have spin only where it found one. Wavenumbers are with the slab held still, so by the reduced mass the stretch of a bond to one of its atoms is too low, by up to about half where that atom is much the lighter. Reactants and products are each at their lowest found, and apart, from runs that aren't among those timed here. Atoms count as bonded within 1.22 times the sum of their covalent radii plus 0.1 Å, and hollows of different stacking aren't told apart.", "search": "The learned potential PET-MAD began 18 scans and 40 guesses with the bonds half made, and refined the lowest, which it also tried at 24 other places. Another learned potential climbed from 32 copies of the lowest tops. DFT tried 2 of the lowest paths, and a lower one may exist. Moves between sites and conformers are taken to be faster than the step. One calculator jumped between all these structures, which is the likely cause of any warning on its trajectory's energy.", "known_errors": ["Against 15 barriers of small molecules on Ru, Rh, Ir and NiAl, derived from measurements (three are those of functionals that match molecular beams, one of them RPBE), the mean absolute error was 0.41 eV (46% of the mean size) in rev-vdW-DF2, 0.50 (55%) in r²SCAN+rVV10, 0.35 (39%) in optB88-vdW and 0.16 (18%) in RPBE. On average rev-vdW-DF2 put the 7 from the gas 0.56 eV (77%) too low, the 5 splittings on the surface 0.29 eV (31%) too low and the 3 recombinations 0.28 eV (22%) too high. In rev-vdW-DF2, 29 differences between them of over 0.2 eV (0.87 on average) were 58% off, and 86% had the right sign. So rev-vdW-DF2 missed our pass mark (0.2 eV and 25%, with differences under 50% off and 85% right in sign). RPBE met it. Trends between faces are barely tested. No measured case had a halogen, a precursor or a large ligand, or was on Mo or a silicide.", "A random 162 steps were searched again on PET-MAD alone, about three times as hard and from another seed. In rev-vdW-DF2 its top was over 0.1 eV lower (about 14% of a typical barrier) in 24, and that much higher in 11. Only 10 of the lower ones were converged saddles that lead to the products, and those were at most 0.5 eV lower.", "As a test of the program alone, VASP made r²SCAN+rVV10 single points on the same structures for 1099 steps of smaller fragments without spin. Its barriers differed from our DFT code's by a mean 0.004 eV (0.6% of their mean size), and by at most 0.03."], "outcome": "The top is a saddle that was converged on DFT's forces, with a negative curvature along its mode. DFT relaxations from its two sides gave the structures before and after it. Those could stop at 0.05 eV/Å, so either may be a shelf and no true minimum.", "top_above_the_reactants_eV": {"rev-vdW-DF2": 0.39, "r²SCAN+rVV10": 0.41, "optB88-vdW": 0.44, "RPBE": 0.49, "range": "0.10 eV, 23% of their mean size (0.05 eV without RPBE)"}, "reaction_energy_eV": {"rev-vdW-DF2": -0.54, "r²SCAN+rVV10": -0.7, "optB88-vdW": -0.43, "RPBE": -0.46, "range": "0.27 eV, 51% of their mean size (0.27 eV without RPBE)", "signs": "agree"}, "rates": {"about": "By transition-state theory, at kT/h over the highest in free energy of the top and the two sides, with no tunnelling, diffusion or count of equivalent paths. Where two fragments meet, a constant is per site, and is to be multiplied by both coverages. The adsorbate's atoms vibrate harmonically on a rigid slab, with imaginary modes and those under 50 cm⁻¹ raised to that, which understates the entropy of what is loosely bound.", "°C": [200, 300, 400], "forward": {"rev-vdW-DF2_zero_point_change_to_the_top_eV": -0.03, "rev-vdW-DF2_prefactor_over_the_top_at_300_°C_per_s": "5.0e+12", "log10_rate_constant_per_s": {"rev-vdW-DF2": [8.8, 9.6, 10.0], "r²SCAN+rVV10": [8.6, 9.4, 9.9], "optB88-vdW": [8.3, 9.1, 9.7], "RPBE": [7.8, 8.7, 9.3], "range": [1.0, 0.9, 0.7], "range_without_RPBE": [0.5, 0.5, 0.3]}}, "backward": {"rev-vdW-DF2_zero_point_change_to_the_top_eV": -0.01, "rev-vdW-DF2_prefactor_over_the_top_at_300_°C_per_s": "1.1e+13", "log10_rate_constant_per_s": {"rev-vdW-DF2": [3.2, 5.0, 6.2], "r²SCAN+rVV10": [1.2, 3.3, 4.8], "optB88-vdW": [3.9, 5.5, 6.6], "RPBE": [3.0, 4.8, 6.0], "range": [2.7, 2.2, 1.8], "range_without_RPBE": [2.7, 2.2, 1.8]}}}, "in_rev-vdW-DF2": {"apart": {"cyclo[C(CH2CH3)(SiCl)CHCHCHCH]*": "Si to 2 Ni and 1 Si; C to 1 Ni (×4)", "cyclo[C(CH2CH3)(Si)CHCHCHCH]*": "Si to 3 Ni and 3 Si; C to 1 Ni (×4)", "Cl*": "Cl to 2 Ni"}, "along_the_path": {"before": {"eV_against_the_top_on_the_structures_mesh": -0.37, "parting_Si9–Cl10_Å": 2.15, "bonded": "Si to 2 Ni and 1 Si; C to 1 Ni (×4)"}, "top": {"eV_against_the_top_on_the_structures_mesh": 0.0, "parting_Si9–Cl10_Å": 2.65, "bonded": "Si to 3 Ni and 1 Si; Cl to 1 Ni; C to 1 Ni (×4)"}, "after": {"eV_against_the_top_on_the_structures_mesh": -0.31, "parting_Si9–Cl10_Å": 5.13, "bonded": "Si to 2 Ni and 1 Si; Cl to 1 Ni; C to 1 Ni (×4)"}}, "at_the_top": {"bonds_to_the_slab_Å": {"Si9–Ni(s)": [2.25, 2.29, 2.72], "Si9–Si(s)": [2.59], "Cl10–Ni(s)": [2.54], "C11–Ni(s)": [2.12], "C13–Ni(s)": [2.12], "C15–Ni(s)": [2.13], "C17–Ni(s)": [2.11]}, "own_bonds_Å": {"C1–C5": 1.53, "C5–C8": 1.54, "C8–Si9": 1.97, "Si9–Cl10": 2.65, "C8–C11": 1.52, "C11–C13": 1.41, "C13–C15": 1.48, "C8–C17": 1.53, "C15–C17": 1.41}, "bader_charge_e": -0.11, "bader_charges_e": {"C1": 0.03, "C5": 0.06, "C8": -0.52, "Si9": 1.13, "Cl10": -0.58, "C11": -0.12, "C13": -0.1, "C15": -0.1, "C17": -0.12}, "work_function_eV": {"clean": 4.95, "with_it": 4.34}, "d_band_centre_of_the_bonded_atoms_when_clean_eV": -1.49, "largest_move_of_a_slab_atom_Å": 0.53, "wavenumbers_cm-1": "108i 64 73 84 121 124 154 158 174 224 243 281 287 301 358 404 434 557 581 725 739 747 750 773 827 870 874 927 962 983 1034 1043 1069 1076 1124 1225 1255 1298 1309 1344 1368 1399 1426 1442 1451 2903 2943 2960 3007 3015 3082 3092 3102 3110", "structure_Å": "C1 0.00 0.00 3.93; H2 0.44 0.29 4.90; H3 -1.08 0.20 3.99; H4 0.43 0.66 3.16; C5 0.29 -1.47 3.63; H6 -0.20 -2.11 4.38; H7 1.38 -1.66 3.71; C8 -0.17 -1.94 2.24; Si9 0.70 -1.05 0.72; Cl10 2.86 0.05 1.81; C11 0.04 -3.44 2.05; H12 0.96 -3.91 2.41; C13 -1.21 -4.09 1.96; H14 -1.39 -5.12 2.25; C15 -2.27 -3.07 1.97; H16 -3.30 -3.30 2.26; C17 -1.68 -1.79 2.05; H18 -2.19 -0.90 2.41; Ni(s) 1.10 -0.54 -1.93; Si(s) -0.57 -2.29 -1.16; Ni(s) -0.93 -0.07 -0.55; Ni(s) 1.66 -2.58 -0.63; Ni(s) 4.66 0.61 0.11; Ni(s) -0.18 -4.25 0.11; Ni(s) -2.52 -2.03 0.13"}}, "run_times": ["a search for a fragment's poses with the learned potential PET-MAD (90 atoms): 1,224 s on 16 vCPUs (Intel Xeon).", "a search for a step's saddles with the learned potential PET-MAD (90 atoms): 469 s on 16 vCPUs (Intel Xeon).", "rev-vdW-DF2 search for a saddle and its ends in our DFT code, with the learned potential PET-MAD choosing the steps (90 atoms): 411 s on 16 vCPUs (AMD EPYC).", "rev-vdW-DF2 relaxation of a slab in our DFT code (72 atoms): 23 s on 16 vCPUs (AMD EPYC).", "rev-vdW-DF2 single point on a slab in our DFT code, with a search for lower electronic states, 3 runs (72 to 90 atoms): 17 to 307 s each on 16 vCPUs (AMD EPYC).", "r²SCAN+rVV10 single point on a slab in our DFT code, with a search for lower electronic states, 2 runs (72 to 90 atoms): 100 to 180 s each on 16 vCPUs (AMD EPYC).", "optB88-vdW single point on a slab in our DFT code, with a search for lower electronic states, 2 runs (72 to 90 atoms): 37 to 185 s each on 16 vCPUs (AMD EPYC, Intel Xeon).", "RPBE single point on a slab in our DFT code, with a search for lower electronic states, 2 runs (72 to 90 atoms): 30 to 55 s each on 16 vCPUs (AMD EPYC).", "searches for saddles and their ends with a learned potential, and not DFT (90 atoms): 50 s on one shared H100.", "rev-vdW-DF2 force constants of an adsorbate by finite differences in our DFT code, 3 runs (90 atoms): 509 to 590 s each on 16 vCPUs (AMD EPYC)."]}